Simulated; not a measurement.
{"formula": "Gd2Sn2O7", "space_group": "Fd-3m", "property": "effective masses", "method": {"name": "r²SCAN without spin–orbit coupling or phonons, as the bare bands' conductivity masses, averaged over each edge's carriers at 300 K", "program": "The DFT code and BoltzTraP2 26.3.1", "known_error": "We have no test on magnets, whose masses depend strongly on the functional."}, "notes": ["The distance to the next band is the least at one k-point, among the states within 0.1 eV of the edge.", "The moments are held in their order, which a real crystal may have lost at 300 K. Another order, even of nearly the same energy, can halve or double a heavy mass.", "The remaining notes are on the crystal's structure and ground state.", "The gap in r²SCAN is typically 20 to 30% too narrow, by our tests.", "r²SCAN can choose the wrong magnetic order, or give one to a crystal that really has none."], "structure": {"origin_choice": 2, "cell": {"a": 10.478}, "sites": [["Gd", "16c", 0, 0, 0], ["Sn", "16d", 0.5, 0.5, 0.5], ["O", "8a", 0.125, 0.125, 0.125], ["O", "48f", 0.4144, 0.125, 0.125]], "relaxed_in": "r²SCAN", "starting_structure": "a calculated one from the Materials Project"}, "values": {"electron_mass_mₑ": 0.37, "electron_density_of_states_mass_mₑ": 0.36, "effective_density_of_conduction_states_at_300_K_per_cm3": 5.4e+18, "conduction_bottom_at": "Γ", "distance_to_the_next_conduction_band_of_its_spin_eV": 0.93, "hole_mass_mₑ": 2.0, "hole_density_of_states_mass_mₑ": 4.7, "effective_density_of_valence_states_at_300_K_per_cm3": 2.6e+20, "valence_top_at": "Γ", "distance_to_the_next_valence_band_of_its_spin_eV": 0.0}, "ground_state": {"method": "r²SCAN", "program": "dft", "energy_above_hull_meV_per_atom": 0, "magnetic_order": "antiferromagnetic"}, "notes_on_the_results": {"notes": ["Three bands of one spin meet at the valence top."]}, "run_times": {"this_property": ["r²SCAN single point with band energies, 6 runs (22 atoms, 5×5×5 k-mesh, spin-polarised): from 36 s (bands at 46 k-points) to 1.9 min (bands at 263 k-points) on 16 vCPUs, summing to 8.6 min.", "BoltzTraP2, band interpolation and Boltzmann transport (22 atoms, 14 bands, 717 irreducible k-points): 25 s on 4 vCPUs (Intel Xeon).", "Together these used 2.3 vCPU-hours."]}}